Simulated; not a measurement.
{"formula": "Ni(N2H5)2(SO4)2", "space_group": "P-1", "property": "orbital make-up of the electronic states", "method": {"name": "r²SCAN+U+rVV10 (U = 2.4 eV on Ni), with Löwdin's projections of the states", "program": "our DFT code", "known_error": "In our tests on eleven compounds of Cr to Ni, VASP's U, which acts on other orbitals than our DFT code's, gave the d states 1 to 9 points more of the valence edge, in one made the lowest empty state another band's, and moved the d states' centre up by up to 0.4 eV and the anion's p down by up to 0.6 in the five where those were compared, while another choice of orbitals often changes a share by 10 to 60% of itself."}, "notes": ["Our DFT code projects the states on free atoms' orbitals, made orthogonal by Löwdin's method, and our own script averages over energy, so counts and shares are approximate.", "A shell's centre is the mean energy of the middle 80% of its filled states, over all its element's atoms, and its marks are the means around their 10% and 90% points. Its count includes its share of the bonds, so a formally empty shell has one too.", "What a shell has below the lowest energy that is counted, as in the 2s bands of N, O and F, is left out, so its count can be short.", "Energies are from the valence-band top, and states are counted down to −12 eV. A shell may have gaps between its marks, so its centre is a mean and needn't be a level. Weight in a distant band can pull a mark far out, and the centre too.", "The U lowers the filled states of the shell that it acts on and raises the empty ones, so these figures depend on its size.", "The shares of the highest filled and the lowest empty state are means over any states that are degenerate with them. Those within 0.3 eV can differ, since a flatter band nearby can outweigh that state.", "The rest of the states lies in shells that aren't named, such as most elements' outer s, or in no orbital, as between the atoms. Most metals' empty p shells aren't projected on, so their neighbours' counts and shares take in part of that weight.", "The remaining notes are on the crystal's structure and ground state.", "In our tests on oxides of divalent Mn or Ni, the gap in r²SCAN with a U was mostly too narrow, by up to 1.8 eV.", "r²SCAN+U+rVV10 can choose the wrong magnetic order, or give one to a crystal that really has none."], "structure": {"cell": {"a": 5.234, "b": 5.774, "c": 7.217, "alpha": 89.65, "beta": 105.53, "gamma": 99.59}, "sites": [["Ni", "1a", 0, 0, 0], ["N", "2i", 0.0721, 0.8394, 0.2624], ["N", "2i", 0.2286, 0.6535, 0.2815], ["H", "2i", 0.1093, 0.2366, 0.7182], ["H", "2i", 0.1668, 0.951, 0.3788], ["H", "2i", 0.1166, 0.5112, 0.1932], ["H", "2i", 0.2766, 0.6019, 0.4238], ["H", "2i", 0.402, 0.7144, 0.2437], ["S", "2i", 0.3667, 0.7608, 0.7884], ["O", "2i", 0.1487, 0.7374, 0.8903], ["O", "2i", 0.3143, 0.5457, 0.6632], ["O", "2i", 0.359, 0.97, 0.6713], ["O", "2i", 0.3709, 0.226, 0.0658]], "relaxed_in": "r²SCAN+U+rVV10 (U = 2.4 eV on Ni)", "starting_structure": "a measured one from the Crystallography Open Database"}, "values": {"filled_shells": {"Ni 3d": {"electrons_per_atom": 8.2, "centre_eV": -2.45, "lower_mark_eV": -5.0, "upper_mark_eV": -0.9}, "N 2p": {"electrons_per_atom": 3.8, "centre_eV": -6.74, "lower_mark_eV": -9.3, "upper_mark_eV": -2.4}, "H 1s": {"electrons_per_atom": 0.4, "centre_eV": -7.43, "lower_mark_eV": -9.5, "upper_mark_eV": -4.3}, "S 3p": {"electrons_per_atom": 1.2, "centre_eV": -6.38, "lower_mark_eV": -7.4, "upper_mark_eV": -3.8}, "O 2p": {"electrons_per_atom": 4.9, "centre_eV": -3.18, "lower_mark_eV": -7.3, "upper_mark_eV": -0.7}}, "shares_within_0.3_eV_of_the_valence_band_top_percent": {"O 2p": 43, "N 2p": 29, "Ni 3d": 21, "H 1s": 1, "the rest": 6}, "shares_within_0.3_eV_of_the_conduction_band_bottom_percent": {"Ni 3d": 84, "O 2p": 6, "N 2p": 4, "S 3p": 1, "the rest": 5}, "shares_of_the_highest_filled_state_percent": {"O 2p": 43, "N 2p": 31, "Ni 3d": 20, "H 1s": 1, "the rest": 5}, "shares_of_the_lowest_empty_state_percent": {"Ni 3d": 86, "O 2p": 7, "S 3p": 1, "the rest": 5}}, "ground_state": {"method": "r²SCAN+U+rVV10", "program": "our DFT code", "energy_above_hull_meV_per_atom": 85, "magnetic_order": "antiferromagnetic"}, "run_times": {"this_property": ["Our DFT code, r²SCAN+U+rVV10 single point with density of states (50 atoms, 4×4×4 k-mesh, 448-point k-mesh for the density of states, spin-polarised): 2.8 min on 16 vCPUs (AMD EPYC)."]}}